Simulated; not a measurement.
{"material": "amorphous Zn₅₂Ge₂₈W₂₀ oxide", "nominal_atomic_percent": {"Ge": 10.45, "O": 62.69, "W": 7.46, "Zn": 19.4}, "how_its_cells_were_made": "The learned potential PET-MAD-S 1.6 cooled 6 melts of about 100 atoms (starting temperature 3000 to 3400 K) at 65 to 76 K/ps, with its pressure corrected to DFT's, to 45% of their starting temperature, and then to 300 K in a few ps. VASP, in r²SCAN+rVV10 without spin, then relaxed each glass's atoms and volume at 0 K. Springs kept the hot anions from pairing. So fast a quench leaves more disorder than a real glass has, and the composition may really crystallise or unmix.", "cell": "Number 6 of 6. One cell's values scatter about the glass's.", "atoms_in_the_cell": {"Ge": 10, "O": 64, "W": 8, "Zn": 20}, "structure": {"method": "A learned potential's quench, last relaxed in r²SCAN+rVV10 by our DFT code.", "cubic_cell_side_angstrom": 11.088, "positions_angstrom": {"Ge": [[3.49, 3.64, 10.47], [4.44, 7.59, 2.44], [3.73, 7.96, 5.48], [2.12, 5.11, 2.79], [4.73, 3.64, 2.33], [7.48, 10.59, 5.14], [7.59, 0.87, 7.96], [2.91, 10.56, 6.93], [4.62, 8.88, 10.74], [6.13, 2.19, 5.5]], "O": [[3.25, 9.41, 9.79], [0.51, 9.89, 10.58], [11.02, 9.93, 4.42], [7.69, 5.64, 0.14], [2.42, 0.44, 0.88], [2.1, 8.26, 5.19], [0.14, 1.04, 6.56], [4.74, 2.68, 9.74], [8.48, 9.97, 3.85], [10.05, 10.08, 1.58], [8.18, 6.85, 2.96], [1.46, 9.75, 7.56], [6.42, 8.86, 10.61], [10.1, 7.34, 4.93], [0.98, 5.67, 3.99], [1.94, 3.1, 2.74], [3.23, 0.59, 8.23], [2.73, 5.04, 9.67], [7.75, 4.29, 8.2], [1.25, 5.14, 1.27], [4.31, 6.48, 6.25], [0.7, 1.16, 9.36], [8.59, 10.03, 10.03], [4.78, 8.08, 4.05], [5.11, 10.89, 10.83], [9.46, 7.76, 0.32], [10.84, 2.39, 1.0], [7.39, 3.28, 5.05], [11.07, 6.13, 7.27], [6.32, 1.98, 7.3], [9.1, 4.57, 2.34], [4.34, 9.02, 1.41], [2.95, 6.75, 2.14], [9.3, 1.33, 3.45], [4.18, 9.3, 6.62], [9.83, 8.93, 7.04], [0.99, 7.37, 10.47], [2.68, 0.29, 5.44], [0.7, 0.69, 2.79], [7.17, 1.36, 9.79], [4.24, 4.39, 0.8], [5.62, 7.51, 8.3], [7.45, 0.11, 1.26], [0.65, 8.14, 2.1], [4.59, 2.91, 5.33], [9.85, 4.24, 5.19], [6.96, 9.0, 5.66], [8.88, 7.01, 8.67], [3.81, 4.71, 3.44], [4.67, 1.95, 2.43], [0.33, 3.59, 7.85], [6.42, 10.63, 8.36], [8.36, 0.28, 6.45], [2.58, 7.01, 8.03], [2.14, 2.75, 11.05], [4.77, 4.81, 8.08], [5.83, 6.64, 1.87], [9.12, 1.76, 8.36], [6.19, 0.6, 4.73], [2.23, 3.84, 5.88], [6.45, 4.14, 2.49], [10.44, 4.81, 10.19], [8.13, 6.45, 6.17], [4.21, 7.06, 10.39]], "W": [[9.61, 7.17, 6.97], [1.36, 1.91, 1.52], [7.39, 5.63, 1.88], [10.16, 10.88, 3.16], [4.21, 6.44, 8.5], [7.13, 10.82, 10.71], [11.05, 8.52, 0.51], [10.9, 1.9, 8.06]], "Zn": [[10.02, 5.69, 3.83], [2.11, 11.05, 10.03], [8.19, 7.96, 4.52], [0.79, 5.19, 9.03], [3.9, 4.72, 5.61], [4.3, 0.49, 1.35], [8.25, 4.44, 6.39], [2.72, 2.11, 5.52], [0.06, 10.15, 6.31], [8.92, 3.13, 3.83], [2.46, 6.35, 0.22], [0.71, 7.87, 4.04], [6.05, 9.06, 7.32], [1.69, 8.47, 8.97], [4.88, 0.82, 9.07], [0.54, 4.58, 5.87], [10.56, 4.39, 0.91], [8.76, 5.12, 9.51], [8.11, 8.06, 10.05], [6.13, 3.53, 8.68]]}}, "density": {"method": "The volume that VASP's r²SCAN+rVV10 gave after the learned potential's quench.", "known_error": "It was 4% from the measured density (root mean square) in 45 oxide glasses and dense films.", "g_per_cm3": 5.52}, "thermal_conductivity": {"method": "Calculated by the harmonic theory of Allen and Feldman, in r²SCAN+rVV10 without spin, by our plane-wave PAW DFT code. That relaxed the cell's atoms again at its volume, to 0.003 eV/Å, and found its force constants by perturbation theory, at 500 eV and Γ. They were interpolated to 4×4×4 wavevectors, with the long-ranged forces of the Born charges. A mode's diffusivity sums its couplings to the others by the heat flux, and we gave that sum's delta function a Gaussian's standard deviation of 0.97 meV, which is four spacings of the lower half of the modes. The modes have Bose–Einstein statistics, and the structure is frozen at every temperature. Anharmonicity, the long free paths of sound waves, any electrons' heat and a film's interfaces are left out.", "known_error": "It usually reads low, and it failed its check on films. For about 55 bulk oxide glasses at room temperature, it gave a median 0.8 of the measured value, and 0.65 to 1.1 for eight in ten. About a quarter of those were measured as diffusivities, which we multiplied by our own heat capacities. For 19 oxide and nitride films the median was 0.8 too, but that range was 0.5 to 1.6, and it predicted the changes between one laboratory's films no better than assuming none. In–Zn and In–Ga–Zn oxides read 0.45 to 0.75, and no oxide of Hf or Zr could be checked. Other temperatures are nearly unchecked, and the cold values can be much lower still, as Si₃N₄'s was at 100 K.", "cautions": ["Some of these results are doubtful; see the notes after them."], "at_300_k_w_per_m_k": 0.596, "along_x_y_and_z_at_300_k_w_per_m_k": [0.629, 0.597, 0.563], "by_temperature_w_per_m_k": {"100 K": 0.37, "150 K": 0.468, "200 K": 0.528, "250 K": 0.568, "300 K": 0.596, "400 K": 0.633, "500 K": 0.654, "600 K": 0.667}, "notes_on_the_results": {"cautions": ["In this cell, some interpolated modes away from Γ are imaginary, and are left out."]}}, "dielectric_response": {"method": "Perturbation theory in r²SCAN+rVV10 by our DFT code, on a shifted 2×2×2 mesh, with the ions' part from the harmonic modes at Γ. One soft mode can dominate that part in a cell.", "known_error": "These weren't themselves checked against measurements. In 356 oxide cells both constants were a median 2% above those of a method in VASP, whose static constant erred by about 25% against measured oxides. That one was 1.6 to 1.8 times too high for five of nine films with much La or Zr, and only 0.4 to 0.6 of the four highest measured constants, those of Nb₂O₅, SrTa₂O₆, LaLuO₃ and a bismuth borate.", "electronic_dielectric_constant": 3.61, "static_dielectric_constant": 14.9, "mean_born_charges_e": {"Ge": 3.52, "O": -1.89, "W": 5.11, "Zn": 2.23}}, "run_times": ["r²SCAN+rVV10 relaxation, perturbation theory with a field and Allen–Feldman sums in our DFT code (102 atoms): 1,045 s on 16 vCPUs (AMD EPYC)."]}